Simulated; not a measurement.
{"material": "amorphous Pb₄₆Bi₃₉W₁₅ oxide", "nominal_atomic_percent": {"Bi": 15.63, "O": 59.92, "Pb": 18.44, "W": 6.01}, "how_its_cells_were_made": "The learned potential PET-MAD-S 1.6 cooled 6 melts of about 101 atoms (starting temperature 4000 to 4500 K) at 88 to 99 K/ps, with its pressure corrected to DFT's, to 45% of their starting temperature, and then to 300 K in a few ps. VASP, in r²SCAN+rVV10 without spin, then relaxed each glass's atoms and volume at 0 K. Springs kept the hot anions from pairing. So fast a quench leaves more disorder than a real glass has, and the composition may really crystallise or unmix.", "cell": "Number 6 of 6. One cell's values scatter about the glass's.", "atoms_in_the_cell": {"Bi": 16, "O": 60, "Pb": 18, "W": 6}, "structure": {"method": "A learned potential's quench, last relaxed in r²SCAN+rVV10 by our DFT code.", "cubic_cell_side_angstrom": 12.252, "positions_angstrom": {"Bi": [[6.07, 8.8, 2.81], [5.43, 0.6, 7.81], [9.41, 5.37, 0.09], [2.97, 5.66, 1.42], [9.46, 1.19, 11.51], [0.25, 3.05, 0.06], [4.06, 8.02, 5.88], [5.05, 4.78, 7.39], [6.28, 6.54, 10.54], [2.25, 12.05, 1.54], [11.07, 11.36, 1.35], [11.42, 6.83, 6.12], [6.52, 5.1, 2.31], [1.86, 8.84, 3.35], [4.05, 11.42, 4.5], [2.01, 7.78, 8.92]], "O": [[12.17, 7.12, 8.37], [9.25, 0.62, 1.29], [11.52, 3.49, 2.0], [2.62, 9.9, 5.19], [1.64, 6.93, 10.76], [1.41, 9.48, 10.59], [3.17, 6.05, 8.47], [1.64, 2.06, 1.23], [6.75, 4.38, 4.29], [12.22, 11.97, 8.62], [8.46, 11.23, 11.17], [3.08, 0.12, 6.39], [4.49, 1.73, 9.52], [8.59, 4.93, 2.13], [10.37, 5.61, 10.25], [7.39, 5.3, 11.84], [7.15, 4.35, 6.99], [3.57, 11.11, 9.09], [5.62, 4.66, 9.48], [10.05, 0.79, 6.48], [0.41, 5.07, 6.43], [11.43, 8.0, 11.75], [4.31, 8.43, 9.91], [0.76, 2.18, 7.35], [0.66, 9.91, 0.85], [3.32, 10.41, 2.67], [0.31, 12.24, 2.5], [7.98, 6.56, 9.2], [5.09, 2.28, 6.57], [1.33, 4.77, 3.3], [5.25, 10.94, 11.06], [10.08, 11.81, 3.8], [9.54, 3.23, 0.12], [3.04, 0.83, 3.33], [10.83, 2.16, 9.36], [1.45, 4.78, 0.27], [7.66, 9.9, 3.68], [6.78, 10.95, 1.09], [7.18, 1.45, 8.72], [4.28, 5.6, 11.97], [6.79, 9.99, 9.43], [3.47, 7.53, 3.73], [11.41, 0.51, 11.98], [1.35, 1.77, 10.15], [1.87, 7.6, 1.1], [10.12, 10.21, 6.24], [5.59, 1.26, 3.87], [7.19, 8.65, 11.88], [3.97, 3.51, 2.7], [4.99, 9.56, 7.44], [5.42, 9.2, 4.82], [0.89, 7.33, 4.95], [0.22, 11.74, 5.52], [5.65, 6.61, 6.37], [10.66, 5.4, 4.57], [7.27, 11.75, 6.56], [4.4, 1.01, 0.97], [6.43, 2.71, 1.73], [10.27, 4.91, 7.48], [6.89, 6.99, 3.35]], "Pb": [[6.26, 2.67, 10.53], [11.72, 5.77, 2.66], [9.36, 2.82, 2.46], [8.69, 12.06, 8.27], [10.04, 7.72, 9.62], [7.46, 9.61, 6.02], [8.6, 4.4, 8.88], [0.9, 2.36, 3.29], [7.76, 12.05, 3.01], [2.82, 2.18, 5.92], [2.23, 5.51, 5.11], [3.29, 0.38, 10.79], [11.04, 3.58, 5.86], [1.65, 10.79, 7.13], [7.16, 2.54, 5.51], [12.11, 4.94, 8.95], [7.72, 6.11, 5.46], [3.0, 4.74, 10.39]], "W": [[4.9, 2.03, 2.37], [0.14, 1.45, 8.87], [10.7, 11.7, 5.49], [6.95, 10.39, 11.65], [0.88, 8.46, 11.96], [4.95, 9.9, 9.21]]}}, "density": {"method": "The volume that VASP's r²SCAN+rVV10 gave after the learned potential's quench.", "known_error": "It was 4% from the measured density (root mean square) in 45 oxide glasses and dense films.", "g_per_cm3": 8.25}, "thermal_conductivity": {"method": "Calculated by the harmonic theory of Allen and Feldman, in r²SCAN+rVV10 without spin, by our plane-wave PAW DFT code. That relaxed the cell's atoms again at its volume, to 0.003 eV/Å, and found its force constants by perturbation theory, at 500 eV and Γ. They were interpolated to 4×4×4 wavevectors, with the long-ranged forces of the Born charges. A mode's diffusivity sums its couplings to the others by the heat flux, and we gave that sum's delta function a Gaussian's standard deviation of 0.69 meV, which is four spacings of the lower half of the modes. The modes have Bose–Einstein statistics, and the structure is frozen at every temperature. Anharmonicity, the long free paths of sound waves, any electrons' heat and a film's interfaces are left out.", "known_error": "It usually reads low, and it failed its check on films. For about 55 bulk oxide glasses at room temperature, it gave a median 0.8 of the measured value, and 0.65 to 1.1 for eight in ten. About a quarter of those were measured as diffusivities, which we multiplied by our own heat capacities. For 19 oxide and nitride films the median was 0.8 too, but that range was 0.5 to 1.6, and it predicted the changes between one laboratory's films no better than assuming none. In–Zn and In–Ga–Zn oxides read 0.45 to 0.75, and no oxide of Hf or Zr could be checked. Other temperatures are nearly unchecked, and the cold values can be much lower still, as Si₃N₄'s was at 100 K.", "cautions": ["Some of these results are doubtful; see the notes after them."], "at_300_k_w_per_m_k": 0.382, "along_x_y_and_z_at_300_k_w_per_m_k": [0.361, 0.39, 0.395], "by_temperature_w_per_m_k": {"100 K": 0.239, "150 K": 0.296, "200 K": 0.336, "250 K": 0.363, "300 K": 0.382, "400 K": 0.404, "500 K": 0.417, "600 K": 0.424}, "notes_on_the_results": {"cautions": ["In this cell, some interpolated modes away from Γ are imaginary, and are left out."]}}, "dielectric_response": {"method": "Perturbation theory in r²SCAN+rVV10 by our DFT code, on a shifted 2×2×2 mesh, with the ions' part from the harmonic modes at Γ. One soft mode can dominate that part in a cell.", "known_error": "These weren't themselves checked against measurements. In 356 oxide cells both constants were a median 2% above those of a method in VASP, whose static constant erred by about 25% against measured oxides. That one was 1.6 to 1.8 times too high for five of nine films with much La or Zr, and only 0.4 to 0.6 of the four highest measured constants, those of Nb₂O₅, SrTa₂O₆, LaLuO₃ and a bismuth borate.", "electronic_dielectric_constant": 5.0, "static_dielectric_constant": 44.1, "mean_born_charges_e": {"Bi": 3.94, "O": -2.42, "Pb": 2.93, "W": 4.92}}, "run_times": ["r²SCAN+rVV10 relaxation, perturbation theory with a field and Allen–Feldman sums in our DFT code (100 atoms): 1,024 s on 16 vCPUs (AMD EPYC)."]}